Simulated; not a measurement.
{"formula": "La2SeF4", "space_group": "R-3m", "property": "large polarons", "method": {"name": "r²SCAN, by Fröhlich's model and Feynman's solution of it, from the band masses, the Born charges and the vibrations at Γ", "program": "dft", "known_error": "In our tests on six simple semiconductors and halides, the electrons' coupling lay within 20% of the value that follows from measurements in five (listed by Devreese, arXiv:cond-mat/0004497) and was half of it in CuCl (whose measured phonon we took from memory), and holes, edges of d or f bands and compounds of Pb, Bi or Po weren't tested."}, "notes": ["Spin–orbit coupling is left out. Where an edge is made of the levels of Se, other than s levels, it can change that carrier's mass severalfold, and the other values change with the mass.", "Masses are in electron masses, at the polar phonons' energy from each band edge, and α is the Fröhlich coupling. The model leaves out short-range forces, which can trap a carrier whatever its α.", "Here k is in the reciprocal vectors of the cell that is given.", "The remaining notes are on the crystal's structure and ground state.", "The gap of a halide in r²SCAN is typically 25 to 35% too narrow, by our tests."], "caution": "Some of these results are doubtful; see the notes after them.", "structure": {"cell": {"a": 4.186, "c": 23.311}, "sites": [["La", "6c", 0, 0, 0.2429], ["Se", "3a", 0, 0, 0], ["F", "6c", 0, 0, 0.1389], ["F", "6c", 0, 0, 0.4317]], "relaxed_in": "r²SCAN", "starting_structure": "a calculated one, made by putting other elements into a structure from the Materials Project or the Crystallography Open Database and relaxing it with the learned potential PET-OMat"}, "values": {"electron_frohlich_coupling": 4.58, "electron_polaron_binding_meV": 200, "electron_polaron_mass_m_e": 6.0, "hole_frohlich_coupling": 4.43, "hole_polaron_binding_meV": 195, "hole_polaron_mass_m_e": null, "mean_longitudinal_polar_phonon_meV": 41}, "ground_state": {"method": "r²SCAN", "program": "dft", "energy_above_hull_meV_per_atom": 0, "magnetic_order": "none"}, "notes_on_the_results": {"notes": ["ε∞ is 4.09 and ε₀ is 15.8, and 1/ε∞ − 1/ε₀, as a mean over directions, is 0.182. The longitudinal polar modes that screen most lie between 28 and 52 meV.", "Electrons, at the zone-boundary point k = (0, 0, 1.5): the conductivity mass is 1.8, and α uses ⟨√m⟩² = 1.9. Summed over the polar modes, α is 4.58, and with a mean phonon of 41 meV the length √(ħ/2mω) is 7.1 Å. The polaron is bound by 200 meV, and its mass is 6.0. Another valley at the zone-boundary point k = (0, 0.5, 1), 0.07 eV further from the gap, is left out.", "Holes, at the zone-boundary point k = (0, 0, 1.5): the conductivity mass is 1.6, and α uses ⟨√m⟩² = 1.7, over 2 bands. Summed over the polar modes, α is 4.43, and with a mean phonon of 41 meV the length √(ħ/2mω) is 7.4 Å. The polaron is bound by 195 meV, and its mass is 10. With the band's anisotropy, the coupling is taken to add to the polaron's mass as α = 5.94 would in a round band. The bands' mixing, which is left out, would make the polaron heavier. By direction and band, the masses run from about 0.44 to 24 or more, so one mass stands for them only roughly. The polaron's mass counts as no value, since at so strong a coupling it rises steeply with any error in α, and the carrier may trap itself."]}, "run_times": {"this_property": ["r²SCAN DFPT Γ-point phonons, permittivity and Born charges with their ground state (7 atoms, 100 k-points, further k-points of its own for the field's response): 15 s on 16 vCPUs (AMD EPYC).", "r²SCAN single point with band energies, 4 runs (7 atoms, 100 k-points): from 6 s (bands at 21 k-points) to 7 s (bands at 56 k-points) on 4 vCPUs (AMD EPYC), summing to 25 s.", "Together these used 5.7 vCPU-minutes."]}}